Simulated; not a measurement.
{"series": "decomposition of an adsorbed fragment, as the reaction changes (crystal: Si; face: (001)-2×1; cover of the other sites: none; site: the two atoms of one dimer; other atom's group: CH₃)", "what_changes": "the reaction", "about": "These values are gathered from the members' own records, and the series may have further members that aren't given here. A pair of members is compared in the methods that have both. The methods disagree on it if two put it in opposite orders, each by more than any stated margin, and it's otherwise too close to tell if one is within that margin. Signs are counted likewise. A percentage is null where the mean size is within the margin. Agreement between methods doesn't show that they're right.", "quantities": [{"quantity": "the barrier from the lowest earlier minimum on the surface to the saddle, in eV", "methods_and_checks": ["Plane-wave PAW DFT on slabs in the DFT code, with no zero-point terms. A learned potential proposed the structures, r²SCAN+rVV10 converged them, and any other method is a single point on those. This sort of step missed our check against measurements. Against a barrier that we estimated from the measured lifetime of SiH₃ on Si(001) and an assumed prefactor, with zero-point terms added and the lowest of our mechanisms, r²SCAN+rVV10 was 0.34 eV too low (36% of its size). On the same structures the error was 0.34 eV (37%) in HSE06-D3(BJ), 0.53 eV (56%) in rev-vdW-DF2, 0.40 eV (43%) in RPBE. RPBE has no dispersion term, so can put a state that dispersion binds, as it does a large adsorbed molecule, far too high. The methods' agreement is therefore also counted without it."], "members": [{"member": "Al(CH₃)₂* → AlCH₃* + CH₃*, at the two atoms of one dimer (Si–Al(CH₃)₂ and Si–CH₃)", "note": "Its own record lists a doubt.", "r²SCAN+rVV10": 0.3, "HSE06-D3(BJ)": 0.26, "rev-vdW-DF2": 0.3, "RPBE": 0.41}, {"member": "Ga(CH₃)₂* → GaCH₃* + CH₃*, at the two atoms of one dimer (Si–Ga(CH₃)₂ and Si–CH₃)", "note": "Its own record lists a doubt.", "r²SCAN+rVV10": 0.19, "HSE06-D3(BJ)": 0.21, "rev-vdW-DF2": 0.19, "RPBE": 0.31}, {"member": "In(CH₃)₂* → InCH₃* + CH₃*, at the two atoms of one dimer (Si–In(CH₃)₂ and Si–CH₃)", "note": "Its own record lists a doubt. ", "r²SCAN+rVV10": 0.23, "HSE06-D3(BJ)": 0.25, "rev-vdW-DF2": 0.24, "RPBE": 0.24}], "agreement": {"margin": 0.03, "all methods but RPBE": {"on_each_member's_sign": {"agree": 3, "disagree": 0}, "on_each_pair's_order": {"agree": 2, "disagree": 0, "too_close_to_tell": 1}}, "all methods": {"on_each_member's_sign": {"agree": 3, "disagree": 0}, "on_each_pair's_order": {"agree": 1, "disagree": 1, "too_close_to_tell": 1}}, "HSE06-D3(BJ) against r²SCAN+rVV10": {"on_each_member's_sign": {"agree": 3, "disagree": 0}, "on_each_pair's_order": {"agree": 2, "disagree": 0, "too_close_to_tell": 1}, "mean_difference": 0.0, "mean_absolute_difference_as_percent_of_the_mean_size": 11.1, "mean_absolute_difference_in_changes_between_members_as_percent_of_their_mean_size": 54.5}, "rev-vdW-DF2 against r²SCAN+rVV10": {"on_each_member's_sign": {"agree": 3, "disagree": 0}, "on_each_pair's_order": {"agree": 3, "disagree": 0}, "mean_difference": 0.00333, "mean_absolute_difference_as_percent_of_the_mean_size": 1.4, "mean_absolute_difference_in_changes_between_members_as_percent_of_their_mean_size": 9.1}, "RPBE against r²SCAN+rVV10": {"on_each_member's_sign": {"agree": 3, "disagree": 0}, "on_each_pair's_order": {"agree": 2, "disagree": 1}, "mean_difference": 0.08, "mean_absolute_difference_as_percent_of_the_mean_size": 33.3, "mean_absolute_difference_in_changes_between_members_as_percent_of_their_mean_size": 100.0}}}, {"quantity": "the largest rise on the whole way from the reactants to the products, any desorption included, in eV", "methods_and_checks": ["Plane-wave PAW DFT on slabs in the DFT code, with no zero-point terms. A learned potential proposed the structures, r²SCAN+rVV10 converged them, and any other method is a single point on those. This sort of step missed our check against measurements. Against a barrier that we estimated from the measured lifetime of SiH₃ on Si(001) and an assumed prefactor, with zero-point terms added and the lowest of our mechanisms, r²SCAN+rVV10 was 0.34 eV too low (36% of its size). On the same structures the error was 0.34 eV (37%) in HSE06-D3(BJ), 0.53 eV (56%) in rev-vdW-DF2, 0.40 eV (43%) in RPBE. RPBE has no dispersion term, so can put a state that dispersion binds, as it does a large adsorbed molecule, far too high. The methods' agreement is therefore also counted without it."], "members": [{"member": "Al(CH₃)₂* → AlCH₃* + CH₃*, at the two atoms of one dimer (Si–Al(CH₃)₂ and Si–CH₃)", "note": "Its own record lists a doubt.", "r²SCAN+rVV10": 0.3, "HSE06-D3(BJ)": 0.26, "rev-vdW-DF2": 0.3, "RPBE": 0.41}, {"member": "Ga(CH₃)₂* → GaCH₃* + CH₃*, at the two atoms of one dimer (Si–Ga(CH₃)₂ and Si–CH₃)", "note": "Its own record lists a doubt.", "r²SCAN+rVV10": 0.19, "HSE06-D3(BJ)": 0.21, "rev-vdW-DF2": 0.19, "RPBE": 0.31}, {"member": "In(CH₃)₂* → InCH₃* + CH₃*, at the two atoms of one dimer (Si–In(CH₃)₂ and Si–CH₃)", "note": "Its own record lists a doubt. ", "r²SCAN+rVV10": 0.23, "HSE06-D3(BJ)": 0.25, "rev-vdW-DF2": 0.24, "RPBE": 0.24}], "agreement": {"margin": 0.03, "all methods but RPBE": {"on_each_member's_sign": {"agree": 3, "disagree": 0}, "on_each_pair's_order": {"agree": 2, "disagree": 0, "too_close_to_tell": 1}}, "all methods": {"on_each_member's_sign": {"agree": 3, "disagree": 0}, "on_each_pair's_order": {"agree": 1, "disagree": 1, "too_close_to_tell": 1}}, "HSE06-D3(BJ) against r²SCAN+rVV10": {"on_each_member's_sign": {"agree": 3, "disagree": 0}, "on_each_pair's_order": {"agree": 2, "disagree": 0, "too_close_to_tell": 1}, "mean_difference": 0.0, "mean_absolute_difference_as_percent_of_the_mean_size": 11.1, "mean_absolute_difference_in_changes_between_members_as_percent_of_their_mean_size": 54.5}, "rev-vdW-DF2 against r²SCAN+rVV10": {"on_each_member's_sign": {"agree": 3, "disagree": 0}, "on_each_pair's_order": {"agree": 3, "disagree": 0}, "mean_difference": 0.00333, "mean_absolute_difference_as_percent_of_the_mean_size": 1.4, "mean_absolute_difference_in_changes_between_members_as_percent_of_their_mean_size": 9.1}, "RPBE against r²SCAN+rVV10": {"on_each_member's_sign": {"agree": 3, "disagree": 0}, "on_each_pair's_order": {"agree": 2, "disagree": 1}, "mean_difference": 0.08, "mean_absolute_difference_as_percent_of_the_mean_size": 33.3, "mean_absolute_difference_in_changes_between_members_as_percent_of_their_mean_size": 100.0}}}, {"quantity": "the reaction energy, in eV", "methods_and_checks": ["Plane-wave PAW DFT on slabs in the DFT code, with no zero-point terms. A learned potential proposed the structures, r²SCAN+rVV10 converged them, and any other method is a single point on those. This sort of step missed our check against measurements. Against a barrier that we estimated from the measured lifetime of SiH₃ on Si(001) and an assumed prefactor, with zero-point terms added and the lowest of our mechanisms, r²SCAN+rVV10 was 0.34 eV too low (36% of its size). On the same structures the error was 0.34 eV (37%) in HSE06-D3(BJ), 0.53 eV (56%) in rev-vdW-DF2, 0.40 eV (43%) in RPBE. RPBE has no dispersion term, so can put a state that dispersion binds, as it does a large adsorbed molecule, far too high. The methods' agreement is therefore also counted without it."], "members": [{"member": "Al(CH₃)₂* → AlCH₃* + CH₃*, at the two atoms of one dimer (Si–Al(CH₃)₂ and Si–CH₃)", "note": "Its own record lists a doubt.", "r²SCAN+rVV10": -1.24, "HSE06-D3(BJ)": -1.25, "rev-vdW-DF2": -1.11, "RPBE": -1.04}, {"member": "Ga(CH₃)₂* → GaCH₃* + CH₃*, at the two atoms of one dimer (Si–Ga(CH₃)₂ and Si–CH₃)", "note": "Its own record lists a doubt.", "r²SCAN+rVV10": -1.45, "HSE06-D3(BJ)": -1.36, "rev-vdW-DF2": -1.32, "RPBE": -1.19}, {"member": "In(CH₃)₂* → InCH₃* + CH₃*, at the two atoms of one dimer (Si–In(CH₃)₂ and Si–CH₃)", "note": "Its own record lists a doubt.", "r²SCAN+rVV10": -1.8, "HSE06-D3(BJ)": -1.73, "rev-vdW-DF2": -1.66, "RPBE": -1.63}], "agreement": {"margin": 0.03, "all methods but RPBE": {"on_each_member's_sign": {"agree": 3, "disagree": 0}, "on_each_pair's_order": {"agree": 3, "disagree": 0}}, "all methods": {"on_each_member's_sign": {"agree": 3, "disagree": 0}, "on_each_pair's_order": {"agree": 3, "disagree": 0}}, "HSE06-D3(BJ) against r²SCAN+rVV10": {"on_each_member's_sign": {"agree": 3, "disagree": 0}, "on_each_pair's_order": {"agree": 3, "disagree": 0}, "mean_difference": 0.05, "mean_absolute_difference_as_percent_of_the_mean_size": 3.8, "mean_absolute_difference_in_changes_between_members_as_percent_of_their_mean_size": 17.9}, "rev-vdW-DF2 against r²SCAN+rVV10": {"on_each_member's_sign": {"agree": 3, "disagree": 0}, "on_each_pair's_order": {"agree": 3, "disagree": 0}, "mean_difference": 0.133, "mean_absolute_difference_as_percent_of_the_mean_size": 8.9, "mean_absolute_difference_in_changes_between_members_as_percent_of_their_mean_size": 1.8}, "RPBE against r²SCAN+rVV10": {"on_each_member's_sign": {"agree": 3, "disagree": 0}, "on_each_pair's_order": {"agree": 3, "disagree": 0}, "mean_difference": 0.21, "mean_absolute_difference_as_percent_of_the_mean_size": 14.0, "mean_absolute_difference_in_changes_between_members_as_percent_of_their_mean_size": 16.1}}}]}